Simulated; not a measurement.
{"formula": "TiRhSi", "space_group": "P2_1/m", "property": "orbital make-up of the electronic states", "method": {"name": "r²SCAN, with Löwdin's projections of the states", "program": "our DFT code", "known_error": "In our tests on 61 crystals, our DFT code and VASP agreed within 0.05 eV on a centre and 1 point on a share nine times in ten, but another choice of orbitals often changes a share by 10 to 60% of itself, and typically moves a centre by 0.1 eV, or by 0.3 for an early metal's d and 0.7 for a metal's p."}, "notes": ["Our DFT code projects the states on free atoms' orbitals, made orthogonal by Löwdin's method, and our own script averages over energy, so counts and shares are approximate.", "A shell's centre is the mean energy of the middle 80% of its filled states, over all its element's atoms, and its marks are the means around their 10% and 90% points. Its count includes its share of the bonds, so a formally empty shell has one too.", "Energies are from the Fermi level, and states are counted down to −12 eV, or −17 for Ti 3d and Si 3p. A shell may have gaps between its marks, so its centre is a mean and needn't be a level. Weight in a distant band can pull a mark far out, and the centre too.", "Densities of states are of both spins, and are converged to about 5%, except beside narrow peaks and in dips. Those at the Fermi level are averaged over about 0.1 eV, so beside a steep edge they take in its tail.", "The rest of the states lies in shells that aren't named, such as most elements' outer s, or in no orbital, as between the atoms. Most metals' empty p shells aren't projected on, so their neighbours' counts and shares take in part of that weight."], "caution": "The crystal's structure or ground state is in some doubt; see the notes after the results.", "values": {"filled_shells": {"Ti 3d": {"electrons_per_atom": 2.9, "centre_eV": -1.9, "lower_mark_eV": -5.4, "upper_mark_eV": -0.3}, "Rh 4d": {"electrons_per_atom": 8.4, "centre_eV": -3.27, "lower_mark_eV": -5.4, "upper_mark_eV": -1.2}, "Si 3p": {"electrons_per_atom": 3.0, "centre_eV": -3.69, "lower_mark_eV": -5.8, "upper_mark_eV": -0.9}}, "states_at_the_fermi_level_per_eV_per_atom": 0.59, "mean_states_per_eV_per_atom_in_ranges_from_the_fermi_level": {"−1.5 to 0 eV": 0.71, "−0.3 to 0 eV": 0.67, "0 to 0.3 eV": 0.55, "0 to 1.5 eV": 0.66}, "shares_at_the_fermi_level_percent": {"Ti 3d": 53, "Rh 4d": 28, "Si 3p": 13, "the rest": 6}, "states_at_the_fermi_level_per_eV_per_atom_of_its_element": {"Ti 3d": 0.93, "Rh 4d": 0.49, "Si 3p": 0.23}}, "structure": {"cell": {"a": 6.413, "b": 3.649, "c": 11.002, "beta": 90.78}, "sites": [["Ti", "2e", 0.0137, 0.25, 0.2079], ["Ti", "2e", 0.5306, 0.25, 0.1153], ["Ti", "2e", 0.6534, 0.25, 0.4218], ["Rh", "2e", 0.0191, 0.25, 0.5957], ["Rh", "2e", 0.1492, 0.25, 0.9559], ["Rh", "2e", 0.6418, 0.25, 0.7056], ["Si", "2e", 0.236, 0.25, 0.4157], ["Si", "2e", 0.2783, 0.25, 0.7513], ["Si", "2e", 0.7638, 0.25, 0.9149]], "relaxed_in": "r²SCAN", "starting_structure": "a calculated one from the Alexandria database"}, "ground_state": {"method": "r²SCAN", "program": "our DFT code", "energy_above_hull_meV_per_atom": 15, "magnetic_order": "none"}, "notes_on_the_results": {"notes": ["Within 1.5 eV of the Fermi level the density of states, per eV and atom and averaged over about 0.1 eV, is highest (1.26) at the upper end of that range. Within 1.5 eV of the Fermi level it is lowest (0.42) at +0.70 eV.", "The remaining notes are on the crystal's structure and ground state.", "The crystal lies 15 meV per atom above another structure of this formula, one from the Materials Project in space group Pnma."]}, "run_times": {"this_property": ["Our DFT code, r²SCAN single point with density of states (18 atoms, 240 k-points, 1,080-point k-mesh for the density of states): 2.1 min on 16 vCPUs (Intel Xeon)."]}}